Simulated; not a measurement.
{"formula": "FeSi2", "space_group": "Cmce", "property": "relaxed structure and ground state", "method": {"name": "HSEsol", "program": "dft", "in_general": "The crystal is relaxed with density functional theory in a plane-wave PAW code, using HSEsol, a hybrid of PBEsol with a quarter of exact exchange at short range, with spin. DFT starts from a learned potential's guess (PET-MAD or PET-OMat) where that lies near the starting structure, and from the starting structure too where the guess goes far. A few collinear magnetic orders are tried wherever a moment survives, and the relaxation keeps the starting symmetry unless such an order lowers it. All this is at 0 K, for perfectly ordered crystals, without zero-point energy, spin–orbit coupling, a Hubbard U or long-range dispersion forces. Here r²SCAN relaxes each crystal first and searches its magnetic orders. HSEsol then relaxes it again on a coarser k-mesh, and its energy is corrected to the usual mesh by the change that r²SCAN shows between the two. In HSE06, where we tested it, that leaves an error of about 2 meV per atom in an insulator, and up to 20 in a metal. Where both functionals give a crystal no moments and a gap of over 0.15 eV, and r²SCAN shows that the coarser mesh displaces its structure, that is corrected in the same way.", "caveats": ["If this gap lies between the filled and the empty d levels of Fe, a hybrid may overstate it, since in pyrite HSE06 sets such levels over 1 eV farther apart than GW does (Zhang and Jiang, 2021, Front. Chem. 9, 747972).", "HSEsol keeps HSE06's screening length, which HSE06's authors chose partly by its agreement with 13 solids' measured band gaps, and this crystal may have been among them."]}, "structure": {"cell": {"a": 9.717, "b": 7.612, "c": 7.68}, "sites": [["Fe", "8d", 0.2159, 0, 0], ["Fe", "8f", 0, 0.1928, 0.1853], ["Si", "16g", 0.1268, 0.0439, 0.727], ["Si", "16g", 0.1284, 0.2268, 0.4496]], "relaxed_in": "HSEsol", "starting_structure": "a measured one from the Crystallography Open Database", "before_relaxation": {"space_group": "Cmce", "cell": {"a": 9.863, "b": 7.791, "c": 7.833}, "sites": [["Fe", "8d", 0.2146, 0, 0], ["Fe", "8f", 0, 0.1914, 0.1851], ["Si", "16g", 0.1273, 0.045, 0.7261], ["Si", "16g", 0.1282, 0.2254, 0.4488]]}}, "values": {"volume_Å3_per_atom": 11.83, "density_g_per_cm3": 5.24, "formation_energy_eV_per_atom": -0.181, "band_gap_eV": 1.64, "least_direct_gap_eV": 1.75, "magnetic_order": "none"}, "measured": ["Measured at an unlisted temperature: a = 9.863 Å, b = 7.791 Å and c = 7.833 Å (Dusausoy et al., Acta Crystallographica B 27, 1209, 1971; COD 2106045). The relaxed volume is 5.6% smaller. In the measured cell, the relaxed fractional coordinates put every atom within 0.02 Å of its measured place."], "notes_on_the_results": {"notes": ["Relaxed FeSi₂: space group Cmce, 24 atoms in the primitive cell, 11.83 Å³ per atom, 5.24 g/cm³", "Neighbours: Fe1 has 8 Si at 2.28 to 2.34 Å and 2 Fe at 2.93 Å. Fe2 has 8 Si (4 at 2.28, 2 at 2.37 and 2 at 2.40 Å) and 2 Fe at 2.93 Å. Si1 has 4 Fe at 2.28 to 2.37 Å and 5 Si at 2.42 to 2.55 Å. Si2 has 4 Fe (2 at 2.28, 1 at 2.33 and 1 at 2.40 Å) and 5 Si at 2.44 to 2.55 Å.", "Formation energy: −0.181 eV per atom, from ferromagnetic bcc Fe (space group Im-3m) and Si (space group Fd-3m).", "Magnetism: no moments. No lower state with moments came from a search in r²SCAN, or from a start with high spins in HSEsol.", "r²SCAN had relaxed the crystal to 12.22 Å³ per atom.", "Band gap (HSEsol): 1.64 eV, indirect, from the zone-boundary point k = (1, 0, 0) to the zone-boundary point k = (0, 0, 0.5). The least direct gap is 1.75 eV, at the zone-boundary point k = (1, 0, 0). If this gap lies between the filled and the empty d levels of Fe, a hybrid may overstate it, since in pyrite HSE06 sets such levels over 1 eV farther apart than GW does (Zhang and Jiang, 2021, Front. Chem. 9, 747972). On this structure r²SCAN's gap is 1.03 eV, from the zone-boundary point k = (1, 0, 0) to a point near k = (0, 0, 0.33), and its least direct gap is 1.10 eV. Here k is in the reciprocal axes of the conventional cell."]}, "run_times": {"this_calculation": ["r²SCAN single point, 4 runs (24 atoms): from 9 s (32 k-points) to 75 s (128 k-points) on 4 vCPUs, summing to 2.1 min.", "r²SCAN relaxation (24 atoms, 36 k-points, 6 steps): 15 s on 4 vCPUs (Intel Xeon 6975P-C).", "HSEsol single point, 3 runs (24 atoms, 32 k-points): from 72 s to 4.4 min (spin-polarised) on 16 vCPUs (AMD EPYC), summing to 8.6 min.", "HSEsol relaxation (24 atoms, 32 k-points, 5 steps): 5.5 min on 16 vCPUs (AMD EPYC).", "r²SCAN single point with band energies (24 atoms, 36 k-points, bands at 53 k-points): 10 s on 16 vCPUs (AMD EPYC).", "r²SCAN single point with band energies (24 atoms, 36 k-points, bands at 12 k-points): 12 s on 4 vCPUs (AMD EPYC).", "HSEsol single point with band energies (24 atoms, 64 k-points, bands at 5 k-points): 2.3 min on 16 vCPUs (AMD EPYC).", "Together these used 4.6 vCPU-hours."]}}